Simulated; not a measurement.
{"formula": "GdCu2Sn2", "space_group": "P4/nmm", "property": "Mössbauer parameters", "of": {"nucleus": "155Gd"}, "method": {"name": "r²SCAN", "program": "dft", "known_error": "In our tests its isomer shifts missed 17 measured ones by 0.02 mm/s on average, of a range of 0.7."}, "notes": ["The parameters are for atoms at rest. Velocities are for the γ ray of 86.5 keV. The coupling is eQVzz, for the ground level's tabulated quadrupole moment Q of +1270 mb (Stone, IAEA, INDC(NDS)-0833, 2021).", "The isomer shift is against a source in SmPd₃, from the density at the nucleus by a straight line that is fitted to the measured shifts of 17 sites. Thirteen of those sites are in closely related silicides, and none is in an oxide. In our tests on three metals, Vzz was 0.4 to 1.6 times the measured one.", "Spin–orbit coupling is left out, which can move the gradients at and beside Gd and Sn. In our tests it moved some heavy elements' by next to nothing, and Bi's in Bi₂Se₃ by over half.", "The gradients are those of the magnetic state, whose order, uneven filling of the orbitals or slight distortion can give a site a gradient or an asymmetry that the structure's symmetry forbids.", "The remaining notes are on the crystal's structure and ground state.", "A real form can lie above another if it is made at high pressure or temperature. DFT can also misrank two forms, as r²SCAN puts rutile above anatase, and hcp Co above bcc.", "r²SCAN puts grey tin, the reference for Sn, about 0.1 eV per atom too far below white tin, the metal (against the real difference in Mehl et al., arXiv:2010.07168). So a metal's formation energy can be about 0.1 eV too high for each Sn atom, as our fit to measured intermetallics also finds, with a wide scatter. That changes its energy above the hull only where elemental Sn is a competing phase.", "r²SCAN can choose the wrong magnetic order in a metal."], "caution": "The crystal's structure or ground state is in some doubt; see the notes after the results.", "structure": {"origin_choice": 2, "cell": {"a": 4.382, "c": 10.632}, "sites": [["Gd", "2c", 0.25, 0.25, 0.2373], ["Cu", "2a", 0.75, 0.25, 0], ["Cu", "2c", 0.25, 0.25, 0.6376], ["Sn", "2b", 0.75, 0.25, 0.5], ["Sn", "2c", 0.25, 0.25, 0.8717]], "relaxed_in": "r²SCAN", "starting_structure": "a calculated one from the Materials Project"}, "values": {"sites": {"Gd": {"isomer_shift_mm_per_s": 0.69, "quadrupole_coupling_mm_per_s": 2.33, "Vzz_1e21_V_per_m2": 5.29, "asymmetry": 0, "Vzz_axis": "along c"}}}, "ground_state": {"method": "r²SCAN", "program": "dft", "energy_above_hull_meV_per_atom": 20, "magnetic_order": "antiferromagnetic"}, "notes_on_the_results": {"notes": ["No hyperfine field is given, since in our tests at Eu and Gd its contact part was 3 to 8 times the whole measured field.", "The remaining notes are on the crystal's structure and ground state.", "Another structure of this formula, one built by analogy with a form of GdCu₂Ge₂, in space group C2/m, lies 18 meV per atom below the crystal."]}, "run_times": {"this_property": ["r²SCAN single point with electric field gradients, 2 runs (10 atoms, spin-polarised): 1.7 min (968 k-points) and 5.0 min (1,960 k-points) on 16 vCPUs (AMD EPYC)."]}}